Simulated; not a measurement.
{"formula": "HfS2", "space_group": "P-3m1", "property": "vacancy", "of": {"defect": "S vacancy", "charge": 0}, "method": {"name": "r²SCAN+rVV10 supercell, relaxed in a fixed cell", "program": "dft", "known_error": "In 25 pure metals the vacancy's energy was 0.3 eV from the measured one on average and up to 1.1 eV off, and five vacancies other than O's in compounds with a gap were 0.2 to 1.1 eV too low; no alloy or metallic compound was checked, and of magnetic compounds only two oxides, whose O vacancies were 0.3 and 0.9 eV too high."}, "notes": ["It is in a supercell of 72 atoms that repeats every 11.8 Å.", "In the compound the chemical potential of S is at most its element's, and wherever it is lower, the vacancy costs less by as much.", "This functional tends to spread electrons that may really be localised, with a distortion and a deep level, and no starting structure was made to localise one.", "Only the neutral defect was calculated, though in a crystal with a gap a charged one may cost less.", "The values leave out spin–orbit coupling.", "The remaining notes are on the crystal's structure and ground state.", "The gap in r²SCAN+rVV10 is typically 20 to 30% too narrow, by our tests."], "caution": "Some of these results are doubtful; see the notes after them.", "values": {"formation_energy_with_its_atom_put_in_its_element_eV": 4.19, "the_same_with_no_atom_moved_eV": 4.62, "element_as": "orthorhombic S₈ (space group Fddd)", "change_of_net_moment_muB": 0.0}, "structure": {"cell": {"a": 3.63, "c": 5.879}, "sites": [["Hf", "1a", 0, 0, 0], ["S", "2d", "1/3", "2/3", 0.2446]], "relaxed_in": "r²SCAN+rVV10", "starting_structure": "a calculated one from the Materials Project"}, "ground_state": {"method": "r²SCAN+rVV10", "program": "dft", "energy_above_hull_meV_per_atom": 0, "magnetic_order": "none"}, "notes_on_the_results": {"notes": ["Relaxing moves the nearest atoms: 3 Hf by 0.35 Å outwards on average.", "The crystal's gap in r²SCAN+rVV10 is 1.33 eV, and the vacancy leaves 2.0 electrons in the conduction band or near it. Electrons or holes crowd the band of so small a cell, and an estimate of that, 0.04 eV, has been taken off the energy. Even so, the vacancy's energy can lie 0.5 eV from a lone one's.", "A learned potential (PET-OMat) gave DFT its first guess, and found no other low minimum by pushing the atoms around this vacancy. Also relaxed: the same site from the undistorted crystal, 0.34 eV higher (its largest move is Hf's 0.08 Å and its highest filled level lies about 1.2 eV above the valence band).", "The remaining notes are on the crystal's structure and ground state.", "Only estimates put some other structures of this formula higher, so one may still be lower. They rest on stored DFT results in the DFT code's r²SCAN, shifted by a fit to the scale of the DFT code's r²SCAN+rVV10. Only the shift depends on structures that a learned potential relaxed."]}, "run_times": {"this_property": ["The learned potential PET-OMat, relaxations of a supercell with a vacancy (71 atoms, 1 defect position): 33 s on 16 vCPUs (AMD EPYC).", "r²SCAN+rVV10 relaxation in a fixed cell, 3 runs (2×2×2 k-mesh): from 7.1 min to 8.4 min (both of those: 71 atoms, 6 steps) on 16 vCPUs, summing to 23 min.", "r²SCAN+rVV10 single point, 6 runs (71 atoms): from 30 s (2×2×2 k-mesh) to 5.0 min (2×2×2 k-mesh, spin-polarised) on 16 vCPUs (AMD EPYC), summing to 13 min.", "r²SCAN+rVV10 single point, 2 runs (3 atoms): 3 s (288 k-points) and 3 s (192 k-points) on 4 vCPUs (AMD EPYC).", "Together these used 9.6 vCPU-hours.", "Its runs, timed or not, include those on the perfect crystal, but not any shared ones behind its element's energy."]}}